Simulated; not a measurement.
{"formula": "RbSO4F", "space_group": "P-1", "property": "effective masses", "method": {"name": "r²SCAN without spin–orbit coupling or phonons, as the bare bands' conductivity masses, averaged over each edge's carriers at 300 K", "program": "The DFT code and BoltzTraP2 26.3.1"}, "notes": ["A carrier's mass is the harmonic mean over directions.", "The distance to the next band is the least at one k-point, among the states within 0.1 eV of the edge.", "A density-of-states mass gives the effective density of states at 300 K, and can lie under the conductivity mass where a band isn't parabolic.", "Values are capped at 50 mₑ. A heavier mass is only rough, and the interpolation's noise can make it far too light.", "Coordinates of k are in the reciprocal axes of the conventional cell.", "The remaining notes are on the crystal's structure and ground state.", "The gap in r²SCAN is typically 20 to 30% too narrow, by our tests."], "caution": "Some of these results are doubtful; see the notes after them.", "values": {"electron_mass_mₑ": 16, "electron_masses_by_direction_mₑ": {"at 12° from [111]": 9.0, "at 15° from [1−10]": 18, "at 5° from [11−1]": "over 50"}, "electron_density_of_states_mass_mₑ": 12, "effective_density_of_conduction_states_at_300_K_per_cm3": 1.1e+21, "conduction_bottom_at": "zone-boundary point k = (0, 0, 0.5)", "distance_to_the_next_conduction_band_eV": 0.0, "hole_mass_mₑ": 15, "hole_masses_by_direction_mₑ": {"at 19° from a": 8.5, "along [1−11]": 12, "at 24° from [011]": "over 50"}, "hole_density_of_states_mass_mₑ": 17, "effective_density_of_valence_states_at_300_K_per_cm3": 1.7e+21, "valence_top_at": "near k = (0.06, −0.18, 0.38)", "distance_to_the_next_valence_band_eV": 0.01}, "structure": {"cell": {"a": 5.497, "b": 5.559, "c": 7.539, "alpha": 100.77, "beta": 105.89, "gamma": 93.71}, "sites": [["Rb", "2i", 0.1065, 0.3406, 0.2413], ["S", "2i", 0.3829, 0.225, 0.7887], ["O", "2i", 0.1652, 0.181, 0.8557], ["O", "2i", 0.3439, 0.3786, 0.6508], ["O", "2i", 0.369, 0.7305, 0.073], ["O", "2i", 0.4311, 0.9491, 0.68], ["F", "2i", 0.2046, 0.8539, 0.5213]], "relaxed_in": "r²SCAN", "starting_structure": "a calculated one from the Materials Project"}, "ground_state": {"method": "r²SCAN", "program": "dft", "energy_above_hull_meV_per_atom": 287, "magnetic_order": "none"}, "notes_on_the_results": {"notes": ["Electrons, whose edge lies at the zone-boundary point k = (0, 0, 0.5): 8.99 mₑ at 12° from [111], 17.9 at 15° from [1−10] and 65 at 5° from [11−1], with a harmonic mean of 16.4. Their density-of-states mass, with all bands and valleys, is 12.1 mₑ. At the edge's own wavevector, the next band lies 0.14 eV higher. Among the states within 0.1 eV of the edge, that vertical distance falls to zero.", "The valence band comes within 0.02 eV of its top at the zone-boundary point k = (0, 0, 0.5) too.", "Holes, whose edge lies at a point near k = (0.06, −0.18, 0.38): 8.53 mₑ at 19° from a, 12.5 along [1−11] and 120 at 24° from [011], with a harmonic mean of 14.6. Their band comes within 0.02 eV of that edge at the zone-boundary point k = (0, 0, 0.5), where the gap counts as direct. Their density-of-states mass, with all bands and valleys, is 16.8 mₑ. At the edge's own wavevector, the next band lies 0.13 eV lower. Among the states within 0.1 eV of the edge, that vertical distance falls to about 0.01 eV."], "on_the_method": {"known_error": "We have no test on bands as narrow as its electrons' and holes', whose masses depend strongly on the functional, and whose real carriers often hop as small polarons."}}, "run_times": {"this_property": ["r²SCAN single point with band energies, 4 runs (14 atoms, 48 k-points): from 8 s (bands at 141 k-points) to 13 s (bands at 320 k-points) on 16 vCPUs (AMD EPYC), summing to 44 s.", "r²SCAN single point with band energies (14 atoms, 48 k-points, bands at 1 k-point): 11 s on 4 vCPUs (AMD EPYC).", "BoltzTraP2, band interpolation and Boltzmann transport (14 atoms, 6 bands, 405 irreducible k-points): 4 s on 4 vCPUs (AMD EPYC).", "Together these used 13 vCPU-minutes."]}}